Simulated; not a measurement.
{"formula": "LiAlO2", "space_group": "R-3m", "property": "spin–orbit splittings at the band edges", "method": {"name": "r²SCAN with spin–orbit coupling", "program": "dft", "known_error": "In our tests on 11 semiconductors with no atom heavier than tellurium, r²SCAN's split-off energies were typically 5% under the measured ones (in Carrier and Wei, arXiv:cond-mat/0403409), while its gaps are usually too narrow, and its spin splittings have had only one test against measurement (Sakano et al., arXiv:1205.3005)."}, "notes": ["The bands, and so the gap, were made self-consistent with spin–orbit coupling, with no atom moved.", "The crystal has an inversion, which with time reversal keeps every level twofold, so no band's spins are split.", "Coordinates of k are in the reciprocal axes of the conventional cell.", "The remaining notes are on the crystal's structure and ground state.", "The measured crystal that matches it was made under high pressure, and may be only metastable at normal pressure.", "The gap in r²SCAN is typically 20 to 30% too narrow, by our tests."], "values": {"r²SCAN_gap_without_the_coupling_eV": 7.47, "r²SCAN_gap_with_the_coupling_eV": 7.47, "valence_top_at": "near k = (0.08, 0.1, 0.04)", "conduction_bottom_at": "Γ", "valence_spin_splitting_meV": 0, "valence_spin_splitting_coefficient_α_eV_Å": 0, "conduction_spin_splitting_meV": 0, "conduction_spin_splitting_coefficient_α_eV_Å": 0}, "structure": {"cell": {"a": 2.797, "c": 14.162}, "sites": [["Li", "3a", 0, 0, 0], ["Al", "3b", 0, 0, 0.5], ["O", "6c", 0, 0, 0.2385]], "relaxed_in": "r²SCAN", "starting_structure": "a measured one from the Crystallography Open Database"}, "ground_state": {"method": "r²SCAN", "program": "dft", "energy_above_hull_meV_per_atom": 0, "magnetic_order": "none"}, "notes_on_the_results": {"notes": ["Without the coupling, neither edge is a threefold level that lies clear of the other bands, so no split-off energy is given."]}, "run_times": {"this_property": ["r²SCAN+SOC single point with band energies (4 atoms, 256 k-points, with a search for the band edges over many further k-points): 6 s on 4 vCPUs (AMD EPYC)."]}}